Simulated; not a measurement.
{"conductor": "Rh (fcc)", "boundary": "Σ9 (221)[1-10] symmetric tilt boundary", "disorientation_deg": 38.9, "guest": "H", "series": ["The resistance that guests add to the Σ9 (221)[1-10] symmetric tilt boundary of Rh (fcc)", "The resistance that H adds to conductors' grain boundaries"], "method": "Landauer transmission at zero bias between two semi-infinite perfect crystals, from plane-wave PAW DFT in our DFT code, in r²SCAN, PBEsol and LAK (the meta-GGA of Lebeda, Aschebrock and Kümmel), all on one structure. The junction's potential comes from a slab of 79 atoms, with about 15 Å or more of each crystal, k-points that span 38 Å or more, a Gaussian smearing of 0.1 eV and no search for lower electronic states. Each crystal's potential comes from a bulk run of its own. The plane waves fade out smoothly around 510 eV in r²SCAN, 480 eV in PBEsol and 570 eV in LAK. The conductance per area, G, is averaged over the electrons' energies at 300 K, with the atoms at rest, and is summed over 988 inequivalent k-points in r²SCAN, which the program refined. With G₁ and G₂ the perfect crystals' ballistic conductances, the specific resistance is 1/G − (1/G₁ + 1/G₂)/2, a formula that takes the arriving electrons' directions to be randomised. 1 fΩ m² is 10⁻¹⁵ Ω m². Those sizes and methods are of the cell with 4.62 guests per nm². The clean boundary has the same cutoffs, in its own repeat.", "structure_found_by": "The clean boundary is flat, ordered and at 0 K. 1,850 trials on interatomic potentials, ranked by the learned potential PET-MAD, proposed its forms. r²SCAN relaxed the best in a periodic bicrystal, whose boundaries are about 12 Å apart, and this is the lowest that ended soundly, or the simplest that ties with it. It was then set between two perfect crystals at r²SCAN's lattice, which were held at the offset of that bicrystal's grains, and r²SCAN relaxed the 19 Å between them again, in a slab with about 7 Å or more of each. At 1.15 guests per nm², a learned potential proposed the guest's sites, r²SCAN relaxed 7 of them, and the lowest sound one was taken. Each denser cell starts from that site in a smaller repeat, with no new search, so it needn't be the lowest form at its coverage, and whether it would form wasn't calculated. Every cell was relaxed as a bicrystal with guests at one of its two boundaries, whose grains could part and slide, and then between perfect crystals as the clean one was. The guests are an ordered array, and not a random one. The dilute guest had no moment over 0.1 μB, so no cell has spin.", "tests": "On 15 ordered grain boundaries in 11 conductors, 25 Å of each crystal in the slab changed the resistance by at most 0.5%. Relaxing a region about 10 Å thicker around each of those boundaries changed its resistance by at most 2%. As a second code, SIESTA with TBtrans repeated 200 of our smaller ordered boundaries in PBEsol, on the same structures and by the same formula. Of those, 95 had a guest, and 183 were drawn at random. It gave no result on 2 more. Our DFT code's whole resistance differed from SIESTA's by a median 1.3%, and by at most 20%. In seven null tests, in which the guest was the host's own atom in a shaken supercell, the resistance came within 1.5% of the clean boundary's, and our margin for a real change is twice that. Without the refined run, what the guests add in the main method moved by a median 0.2% of the clean boundary's resistance, and by at most 3%, in 51 cells of 19 cases. A null test at copper's coherent twin was then 3.6% off, so without that run the margin is 7% at a boundary that reflects under a tenth.", "lab_check": "We found no usable measurement of what a known amount of an impurity adds to a boundary's resistance. On elemental metals' clean boundaries this method missed its lab check, as in earlier studies, since real polycrystals resisted up to several times as much.", "the_dilute_site": {"about": "In r²SCAN, PBEsol and RPBE, on r²SCAN's structures, scaled to each method's lattice, at a fixed length and at 0 K. A negative energy favours the boundary over the guest's lowest site in the bulk. In 20 tests, twice the area moved such an energy by about 0.04 eV on average (3 to 6% of the mean size), and by 0.2 eV at most. The lab check above isn't of these energies.", "sort": "an added atom", "distance_from_the_boundary's_plane_A": 0.78, "segregation_energy_eV": {"r²SCAN": -0.34, "PBEsol": -0.34, "RPBE": -0.27}}, "by_coverage": [{"guests_per_nm2": 1.15, "guests'_spacing_along_their_rows_and_between_those_A": [9.7, 9.0], "doubts": ["Some of these results are doubtful; see the notes after them."], "results": {"r²SCAN": {"specific_resistance_fOhm_m2": 0.406, "conductance_per_fOhm_m2": 1.178, "perfect_crystal's_ballistic_conductance_per_fOhm_m2": 2.26, "percent_of_channels_reflected": 47.8, "program's_estimate_of_the_k_sum's_error_in_the_conductance_percent": 0.8}, "PBEsol": {"specific_resistance_fOhm_m2": 0.409, "conductance_per_fOhm_m2": 1.17, "perfect_crystal's_ballistic_conductance_per_fOhm_m2": 2.24, "percent_of_channels_reflected": 47.9, "program's_estimate_of_the_k_sum's_error_in_the_conductance_percent": 0.9}, "LAK": {"specific_resistance_fOhm_m2": 0.399, "conductance_per_fOhm_m2": 1.193, "perfect_crystal's_ballistic_conductance_per_fOhm_m2": 2.27, "percent_of_channels_reflected": 47.5, "program's_estimate_of_the_k_sum's_error_in_the_conductance_percent": 0.9}}, "clean_boundary's_specific_resistance_fOhm_m2": {"r²SCAN": 0.404, "PBEsol": 0.407, "LAK": 0.397}, "added_resistance_fOhm_m2": {"r²SCAN": 0.002, "PBEsol": 0.001, "LAK": 0.002}, "added_as_percent_of_the_clean": {"r²SCAN": 0, "PBEsol": 0, "LAK": 0}, "agreement": "The change is within our margin of 3% in every method.", "in_r²SCAN": {"guest's_neighbours_within_1.25_times_its_shortest_bonds_A": {"Rh": [1.86, 1.87, 1.95, 2.19, 2.19]}, "widening_over_the_clean_boundary_A": 0.02, "grains'_slide_from_the_start_A": 0.03, "largest_change_in_a_distance_under_3.5_A_from_the_start_A": 0.03, "guest's_Bader_charge_e": -0.09}, "notes_on_the_results": {"doubts": ["In r²SCAN and PBEsol and LAK this cell or the clean one lacks the second, refined self-consistent run, so their difference is less sure."]}}, {"guests_per_nm2": 2.31, "guests'_spacing_along_their_rows_and_between_those_A": [5.4, 8.1], "doubts": ["Some of these results are doubtful; see the notes after them."], "results": {"r²SCAN": {"specific_resistance_fOhm_m2": 0.407, "conductance_per_fOhm_m2": 1.175, "perfect_crystal's_ballistic_conductance_per_fOhm_m2": 2.26, "percent_of_channels_reflected": 47.9, "program's_estimate_of_the_k_sum's_error_in_the_conductance_percent": 0.8}, "PBEsol": {"specific_resistance_fOhm_m2": 0.411, "conductance_per_fOhm_m2": 1.167, "perfect_crystal's_ballistic_conductance_per_fOhm_m2": 2.24, "percent_of_channels_reflected": 48.0, "program's_estimate_of_the_k_sum's_error_in_the_conductance_percent": 0.8}, "LAK": {"specific_resistance_fOhm_m2": 0.4, "conductance_per_fOhm_m2": 1.191, "perfect_crystal's_ballistic_conductance_per_fOhm_m2": 2.27, "percent_of_channels_reflected": 47.6, "program's_estimate_of_the_k_sum's_error_in_the_conductance_percent": 0.7}}, "clean_boundary's_specific_resistance_fOhm_m2": {"r²SCAN": 0.404, "PBEsol": 0.407, "LAK": 0.397}, "added_resistance_fOhm_m2": {"r²SCAN": 0.003, "PBEsol": 0.004, "LAK": 0.003}, "added_as_percent_of_the_clean": {"r²SCAN": 1, "PBEsol": 1, "LAK": 1}, "agreement": "The change is within our margin of 3% in every method.", "in_r²SCAN": {"guest's_neighbours_within_1.25_times_its_shortest_bonds_A": {"Rh": [1.86, 1.86, 1.95, 2.2, 2.2]}, "widening_over_the_clean_boundary_A": 0.04, "grains'_slide_from_the_start_A": 0.08, "largest_change_in_a_distance_under_3.5_A_from_the_start_A": 0.1, "guest's_Bader_charge_e": -0.09}, "notes_on_the_results": {"doubts": ["In r²SCAN and PBEsol and LAK this cell or the clean one lacks the second, refined self-consistent run, so their difference is less sure."]}}, {"guests_per_nm2": 4.62, "guests'_spacing_along_their_rows_and_between_those_A": [2.7, 8.1], "doubts": ["Some of these results are doubtful; see the notes after them."], "results": {"r²SCAN": {"specific_resistance_fOhm_m2": 0.408, "conductance_per_fOhm_m2": 1.175, "perfect_crystal's_ballistic_conductance_per_fOhm_m2": 2.26, "percent_of_channels_reflected": 48.0, "program's_estimate_of_the_k_sum's_error_in_the_conductance_percent": 0.8}, "PBEsol": {"specific_resistance_fOhm_m2": 0.412, "conductance_per_fOhm_m2": 1.166, "perfect_crystal's_ballistic_conductance_per_fOhm_m2": 2.24, "percent_of_channels_reflected": 48.0, "program's_estimate_of_the_k_sum's_error_in_the_conductance_percent": 0.7}, "LAK": {"specific_resistance_fOhm_m2": 0.401, "conductance_per_fOhm_m2": 1.19, "perfect_crystal's_ballistic_conductance_per_fOhm_m2": 2.28, "percent_of_channels_reflected": 47.7, "program's_estimate_of_the_k_sum's_error_in_the_conductance_percent": 0.8}}, "clean_boundary's_specific_resistance_fOhm_m2": {"r²SCAN": 0.404, "PBEsol": 0.407, "LAK": 0.397}, "added_resistance_fOhm_m2": {"r²SCAN": 0.004, "PBEsol": 0.005, "LAK": 0.004}, "added_as_percent_of_the_clean": {"r²SCAN": 1, "PBEsol": 1, "LAK": 1}, "agreement": "The change is within our margin of 3% in every method.", "in_r²SCAN": {"guest's_neighbours_within_1.25_times_its_shortest_bonds_A": {"Rh": [1.83, 1.87, 1.96, 2.25, 2.25]}, "widening_over_the_clean_boundary_A": 0.08, "grains'_slide_from_the_start_A": 0.16, "largest_change_in_a_distance_under_3.5_A_from_the_start_A": 0.19, "guest's_Bader_charge_e": -0.1}, "notes_on_the_results": {"doubts": ["In r²SCAN and PBEsol and LAK this cell or the clean one lacks the second, refined self-consistent run, so their difference is less sure."]}}], "the_boundary": {"about": "In r²SCAN, for the clean boundary in the periodic bicrystal. A bond joins atoms within 3.24 Å. An atom is disturbed if its neighbours lie, as a root mean square, over a tenth of the shortest bond from their places in either grain.", "lattice_constants_A": [3.801, 3.801, 3.801], "energy_J_m2": 1.179, "excess_volume_A3_per_A2": 0.27, "repeat's_area_A2": 21.7, "the_boundary's_plane_is": "a glide plane", "disturbed_atoms_per_nm2": 36.9, "net_bonds_missing_per_nm2": 27.7, "shortest_distances_A": {"bicrystal": {"Rh–Rh": 2.49}, "bulk": {"Rh–Rh": 2.69}}}, "structure_at_4.62_guests_per_nm2": {"guest's_place_among_the_atoms_between_counted_from_0": 16, "repeat_in_the_plane_A": [[2.6874, 0.0, 0.0], [0.0, 8.0623, 0.0]], "lower_crystal": {"fills_the_heights_below_A": 2.668, "vectors_A": [[-2.6874, 0.0, 0.0], [0.0, -8.0623, 0.0], [1.3437, 2.2395, 0.6334]], "atoms_A": [["Rh", 2.015, 6.041, 6.152]]}, "atoms_between_A": [["Rh", 0.671, 2.899, 2.982], ["Rh", 2.015, 5.144, 3.621], ["Rh", 0.671, 7.384, 4.248], ["Rh", 2.015, 1.56, 4.895], ["Rh", 0.671, 3.802, 5.514], ["Rh", 2.015, 6.039, 6.145], ["Rh", 0.671, 0.205, 6.783], ["Rh", 2.015, 2.459, 7.413], ["Rh", 0.671, 4.706, 8.059], ["Rh", 2.015, 6.931, 8.687], ["Rh", 0.671, 1.104, 9.301], ["Rh", 2.015, 3.361, 9.942], ["Rh", 0.671, 5.556, 10.608], ["Rh", 2.015, 7.865, 11.232], ["Rh", 0.671, 2.009, 11.751], ["Rh", 2.014, 5.857, 12.874], ["H", 2.014, 7.812, 13.056], ["Rh", 0.671, 3.715, 13.512], ["Rh", 2.014, 1.36, 13.999], ["Rh", 0.671, 7.223, 14.767], ["Rh", 2.014, 4.985, 15.4], ["Rh", 0.671, 2.734, 15.993], ["Rh", 2.015, 0.517, 16.628], ["Rh", 0.671, 6.342, 17.282], ["Rh", 2.015, 4.084, 17.9], ["Rh", 0.671, 1.855, 18.528], ["Rh", 2.015, 7.684, 19.178], ["Rh", 0.671, 5.433, 19.789], ["Rh", 2.015, 3.196, 20.435], ["Rh", 0.671, 0.959, 21.066], ["Rh", 2.015, 6.775, 21.701]], "upper_crystal": {"fills_the_heights_above_A": 22.018, "vectors_A": [[2.6874, 0.0, 0.0], [0.0, 8.0623, 0.0], [-1.3437, -2.2395, 0.6334]], "atoms_A": [["Rh", 0.671, 1.852, 18.534]]}}, "run_times": ["r²SCAN relaxation between two leads, in our DFT code (52 atoms): 14 s on one H200.", "r²SCAN relaxation of a bicrystal and its third vector, in our DFT code, 4 runs (76 to 153 atoms): 25 to 237 s each on 32 vCPUs (AMD EPYC, AMD EPYC 9755, Intel Xeon).", "r²SCAN relaxation between two leads, in our DFT code, 3 runs (53 to 209 atoms): 93 to 754 s each on 32 vCPUs (AMD EPYC, Intel Xeon).", "r²SCAN transmission in our DFT code (313 atoms): 438 s on one H100.", "PBEsol transmission in our DFT code (313 atoms): 411 s on one H100.", "LAK transmission in our DFT code (313 atoms): 515 s on one H100.", "r²SCAN transmission in our DFT code, 3 runs (78 to 157 atoms): 613 to 2,306 s each on 32 vCPUs (AMD EPYC 9755, Intel Xeon).", "PBEsol transmission in our DFT code, 3 runs (78 to 157 atoms): 598 to 3,854 s each on 32 vCPUs (AMD EPYC 9755, Intel Xeon).", "LAK transmission in our DFT code, 3 runs (78 to 157 atoms): 751 to 4,052 s each on 32 vCPUs (Intel Xeon).", "r²SCAN relaxation of a bicrystal and its third vector, in our DFT code, 2 runs (38 to 39 atoms): 33 to 49 s each on 16 vCPUs (AMD EPYC 9R45, Intel Xeon)."]}